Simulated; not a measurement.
{"formula": "RaZnPH", "space_group": "P3m1", "property": "electric field gradients and quadrupole couplings", "method": {"name": "r²SCAN", "program": "dft", "known_error": "In our tests on 74 crystals, 83 quadrupole couplings of various elements lay typically 10% from the measured ones, and within 25% four times in five, though small ones can be far off."}, "notes": ["The gradients are for atoms at rest. Vzz is the tensor's principal value of largest size. A coupling is the size of eQVzz/h, for the isotope's tabulated quadrupole moment Q (Stone, IAEA, INDC(NDS)-0833, 2021).", "We haven't compared a gradient at Ra with measurement, so the known error doesn't cover it.", "Our tests had no ²H.", "The values leave out spin–orbit coupling.", "The remaining notes are on the crystal's structure and ground state.", "Nearly all the compounds of Ra from which the hull is built are copies of like elements' compounds, so a missing competing phase is likelier than usual.", "The gap in r²SCAN is typically 20 to 30% too narrow, by our tests."], "structure": {"cell": {"a": 4.282, "c": 5.24}, "sites": [["Ra", "1a", 0, 0, 0], ["Zn", "1b", "1/3", "2/3", 0.4668], ["P", "1c", "2/3", "1/3", 0.5443], ["H", "1b", "1/3", "2/3", 0.14]], "relaxed_in": "r²SCAN", "starting_structure": "a guess, made by putting other elements into another crystal's structure, with its cell estimated from like compounds, by learned potentials and a fit to DFT's volumes"}, "values": {"sites": {"Ra": {"Vzz_1e21_V_per_m2": 2.82, "asymmetry": 0.0}, "Zn": {"Vzz_1e21_V_per_m2": -0.63, "asymmetry": 0.0, "Vzz_axis": "along c (towards a neighbouring H)", "isotope": "67Zn", "quadrupole_coupling_size_MHz": 1.84, "highest_NQR_line_MHz": 0.553}, "P": {"Vzz_1e21_V_per_m2": -5.33, "asymmetry": 0.0}, "H": {"Vzz_1e21_V_per_m2": 0.34, "asymmetry": 0.0, "isotope": "2H", "quadrupole_coupling_size_MHz": 0.024, "highest_NQR_line_MHz": 0.018}}}, "ground_state": {"method": "r²SCAN", "program": "dft", "energy_above_hull_meV_per_atom": 0, "magnetic_order": "none"}, "run_times": {"this_property": ["r²SCAN single point with electric field gradients (4 atoms, 525 k-points): 13 s on 4 vCPUs (Intel Xeon)."]}}